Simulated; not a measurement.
{"formula": "ZrS1.744O0.256", "space_group": "P-3m1", "property": "random alloy", "of": {"alloy": "Zr(S1-xOx)2", "x": 0.128}, "method": {"name": "r²SCAN+rVV10 on a special quasirandom cell of 117 atoms, at 0 K and without the entropy of mixing; the gap is HSE06's without spin–orbit coupling, self-consistent on one k-point, plus what a dense mesh adds in the end members, and with degenerate band edges averaged", "program": "The DFT code, and icet 4.0 for the arrangement", "known_error": "In our tests on 150 semiconductors to which it gave 1 to 4 eV, HSE06 missed the measured gap by 0.3 eV on average, and was up to about 1 eV too narrow in ionic ones; in 15 alloys, mostly of tetrahedral semiconductors, its bowing was 0.2 eV off on average."}, "notes": ["A point with no name holds a band edge of an end member, and in the alloy may lie on a valley's slope.", "The distances are means over each shared site's 3 nearest atoms.", "Our list of phases has no other structure of this formula, so none was compared.", "Coordinates of k are in the reciprocal axes of the conventional cell."], "structure": {"cell": {"a": 3.614, "c": 5.901}, "sites": [["Zr", "1a", 0, 0, 0], [{"S": 0.872, "O": 0.128}, "2d", "1/3", "2/3", 0.233]], "relaxed_in": "r²SCAN+rVV10", "starting_structure": "one between the relaxed ZrS2 and ZrO2, both begun in the structure of ZrS2, which is a calculated one from the Materials Project"}, "values": {"band_gap_eV": 1.94, "band_gap_with_spin_orbit_eV": 1.94, "gap_type": "indirect", "valence_top_at": "near k = (0.06, 0.03, 0)", "conduction_bottom_at": "L", "least_direct_gap_at_the_points_calculated_eV": 2.74, "gaps_to_the_conduction_edge_at_other_points_eV": {"M": 2.12, "near k = (0, 0.35, 0.33)": 2.16, "near k = (0, 0.26, 0.2)": 2.41}, "bowing_at_this_x_eV": 3.05, "end_members_gaps_in_this_structure_eV": {"ZrS2": 1.67, "ZrO2": 5.53}, "mixing_energy_meV_per_atom": 14.0, "interaction_parameter_eV_per_shared_site": 0.188, "formation_energy_eV_per_atom": -1.999, "density_g_per_cm3": 3.76, "volume_Å3_per_atom": 22.24, "volume_above_vegards_law_percent": 3.2, "mean_nearest_neighbour_distances_Å": {"Zr–S": 2.57, "Zr–O": 2.12}}, "ground_state": {"method": "r²SCAN+rVV10", "program": "dft", "energy_above_hull_meV_per_atom": 66}, "notes_on_the_results": {"notes": ["The bowing is of the gap from near k = (0.06, 0.03, 0) to L, which is 1.67 eV in ZrS2 and 6.44 in ZrO2.", "Among measured and predicted phases the hull is of ZrS2 (P-3m1) and ZrOS (P2_13), and lies 52 meV per atom below the end members in this structure, from which the mixing energy is taken.", "The structure is the supercell's average, in ZrS2's symmetry, and the atoms lie up to 0.75 Å from its sites. A learned potential took the relaxation's first steps, and DFT finished it.", "The formation energy is relative to ω-Zr (lower in r²SCAN+rVV10 than its usual form), orthorhombic S₈ and O₂ molecules."]}, "run_times": {"this_property": ["r²SCAN+rVV10 single point, 5 runs (3 atoms): from 5 s (144 k-points, spin-polarised) to 8 s (312 k-points) on 4 vCPUs (AMD EPYC), summing to 32 s.", "r²SCAN+rVV10 relaxation, 6 runs (3 atoms): from 7 s (144 k-points, 7 steps) to 9 s (240 k-points, 7 steps) on 4 vCPUs (AMD EPYC), summing to 48 s.", "r²SCAN+rVV10 relaxation (117 atoms, 2×2×2 k-mesh, 7 steps): 3.7 min on 16 vCPUs (AMD EPYC).", "r²SCAN+rVV10 single point with band energies, 7 runs (3 atoms): from 4 s (240 k-points, bands at 32 k-points) to 7 s (240 k-points, bands at 194 k-points) on 4 vCPUs (AMD EPYC), summing to 40 s.", "r²SCAN+rVV10 single point with band energies (117 atoms, 1 k-point, bands at 25 k-points): 2.6 min on 16 vCPUs (AMD EPYC).", "The learned potential PET-MAD, first guess at the structure, which DFT may not use (3 atoms): 9 s on 4 vCPUs (AMD EPYC).", "The learned potential PET-MAD, relaxations of the shaken end members, with the choice of their supercell (117 atoms): 48 s on 4 vCPUs (Intel Xeon).", "HSE06 single point with band energies, 4 runs (3 atoms, bands at 10 k-points): from 7 s (144 k-points) to 12 s (288 k-points) on 16 vCPUs (AMD EPYC), summing to 40 s.", "icet and the learned potential PET-MAD, search for a special quasirandom structure, and its relaxation to start DFT from (117 atoms): 79 s on 4 vCPUs (Intel Xeon).", "r²SCAN+rVV10+SOC single point with band energies, 2 runs (3 atoms, 39 k-points, bands at 10 k-points): 8 to 10 s each on 4 vCPUs (AMD EPYC).", "HSE06 single point with unfolded bands (117 atoms, 1 k-point, bands at 7 k-points): 59 min on 32 vCPUs (AMD EPYC).", "Together these used 34 vCPU-hours.", "Its runs, timed or not, include those on its pure end members."]}}